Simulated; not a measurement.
{"formula": "Bi3InMo2O12", "space_group": "C2/c", "property": "band gap under pressure", "method": {"name": "r²SCAN, from cells of slightly less and more volume with the shape and atoms relaxed, at 0 K", "program": "dft", "known_error": "In our tests of r²SCAN on nine mostly stiff crystals without moments, the gap's dE/d ln V was on average 1.0 eV from the measured one and its dE/dP 7 meV per GPa, though a soft crystal's error per GPa can be many times that."}, "notes": ["The slopes leave out spin–orbit coupling, which can change them.", "The remaining notes are on the crystal's structure and ground state.", "With spin–orbit coupling a gap in r²SCAN is usually too narrow, so it needn't be nearer the real one than the gap without."], "caution": "The crystal's structure or ground state is in some doubt; see the notes after the results.", "structure": {"cell": {"a": 17.058, "b": 11.62, "c": 5.37, "beta": 104.87}, "sites": [["Bi", "4e", 0, 0.1601, 0.25], ["Bi", "8f", 0.1563, 0.3822, 0.4352], ["In", "4e", 0, 0.5937, 0.25], ["Mo", "8f", 0.1683, 0.1276, 0.9274], ["O", "8f", 0.0516, 0.2921, 0.5255], ["O", "8f", 0.0854, 0.477, 0.0869], ["O", "8f", 0.0957, 0.0428, 0.7197], ["O", "8f", 0.1159, 0.2146, 0.118], ["O", "8f", 0.2163, 0.2126, 0.7381], ["O", "8f", 0.2466, 0.045, 0.1326]], "relaxed_in": "r²SCAN", "starting_structure": "a guess, made by putting other elements into another crystal's structure, and relaxing or resizing it with learned potentials"}, "values": {"gap_slope_with_pressure_meV_per_GPa": -96.4, "gap_slope_with_log_volume_eV": 6.11, "least_direct_gap_slope_with_log_volume_eV": 6.3, "hydrostatic_bulk_modulus_GPa": 63.4}, "ground_state": {"method": "r²SCAN", "program": "dft", "energy_above_hull_meV_per_atom": 0, "band_gap_eV": 3.18, "band_gap_with_spin_orbit_eV": 3.03, "magnetic_order": "none"}, "notes_on_the_results": {"notes": ["With 2% less and more volume (steps of 0.02 in ln V), and the shape and atoms relaxed, the pressure changes by +1.38 and −1.16 GPa, which is a bulk modulus of 63.4 GPa. Each 1% of volume changes a by 0.23%, b by 0.43% and c by 0.26%, and the angles too.", "The r²SCAN gap changes by −125 meV when squeezed and by +119 meV when stretched, so dE/d ln V is 6.11 eV and dE/dP is −96.4 meV per GPa.", "The least direct gap changes by −129 meV when squeezed and by +123 meV when stretched, so its dE/d ln V is 6.30 eV and its dE/dP is −99.4 meV per GPa.", "The remaining notes are on the crystal's structure and ground state.", "The ground state's band edges weren't searched for again with spin–orbit coupling, so its gap with that may be too wide.", "Without spin–orbit coupling, a wide gap in r²SCAN of an oxide of Bi is typically within about 10% of the measured edge of absorption."]}, "run_times": {"this_property": ["r²SCAN relaxation in a fixed cell, 7 runs (36 atoms, 105 k-points): from 46 s (4 steps) to 2.1 min (7 steps) on 16 vCPUs, summing to 8.3 min.", "r²SCAN single point with band energies, 3 runs (36 atoms, 24 k-points): from 16 s to 20 s (both of those: bands at 42 k-points) on 16 vCPUs (AMD EPYC), summing to 55 s.", "Together these used 2.4 vCPU-hours."]}}